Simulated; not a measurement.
{"formula": "Rb3TeF", "space_group": "Pm-3m", "property": "refractive index and optical absorption", "method": {"name": "r²SCAN+rVV10 by independent particles, moved to HSE06's gap, without excitons, local fields, phonons or spin–orbit coupling", "program": "dft", "known_error": "In our tests on 54 crystals with direct gaps over 1.2 eV, it missed the refractive index measured below the gap by 3% on average, while Abbe numbers were about a quarter too high, and absorption near the edge was often only half the measured."}, "notes": ["The onsets share the error of HSE06's gap. In our tests on 150 semiconductors to which it gave 1 to 4 eV, HSE06 missed the measured gap by 0.3 eV on average, and was up to about 1 eV too narrow in ionic ones.", "The remaining notes are on the crystal's structure and ground state.", "The gap in r²SCAN+rVV10 is typically 20 to 30% too narrow, by our tests.", "With spin–orbit coupling a gap in r²SCAN+rVV10 is usually too narrow, so it needn't be nearer the real one than the gap without."], "caution": "Some of these results are doubtful; see the notes after them.", "structure": {"cell": {"a": 5.469}, "sites": [["Rb", "3c", 0, 0.5, 0.5], ["Te", "1a", 0, 0, 0], ["F", "1b", 0.5, 0.5, 0.5]], "relaxed_in": "r²SCAN+rVV10", "starting_structure": "a calculated one from the Alexandria database"}, "values": {"refractive_index_at_long_wavelengths": 1.91, "electronic_permittivity": 3.65, "refractive_index_at_589_nm": 2.01, "abbe_number": 12, "onset_of_direct_absorption_at_1_per_μm_eV": 3.18, "onset_above_band_gap_eV": 0.02, "onset_of_direct_absorption_at_10_per_μm_eV": 3.76, "direct_absorption_at_589_nm_per_μm": 0, "efficiency_of_an_ideal_solar_cell_0.5_μm_thick_by_direct_absorption_percent": 2.9}, "ground_state": {"method": "r²SCAN+rVV10", "program": "dft", "energy_above_hull_meV_per_atom": 0, "magnetic_order": "none"}, "notes_on_the_results": {"notes": ["Every transition is moved up by 0.30 eV, which makes the least direct gap 3.15 eV, as in HSE06. That is also its band gap.", "The transition across r²SCAN+rVV10's least direct gap, at Γ, is allowed: its Kane energy 2|p|²/m is 6.48 eV, as a mean over polarisations. That is summed over the 3 transitions within about 0.03 eV of the lowest.", "Up to 10 eV, the mean ε₂, smoothed by 0.1 eV, has peaks of 8.2 at 5.4 eV, 3.6 at 6.6 eV and 1.5 at 8.9 eV.", "Sunlight (AM1.5G) offers 1.2 mA/cm² above the band gap of 3.15 eV, of which a film 500 nm thick on a mirror, with no reflection at its front, absorbs 1.1. With only the radiative loss of a perfect absorber with that gap, a film's efficiency would be 2.9%.", "Spin–orbit coupling, which is left out, narrows the least direct gap by 0.24 eV, and may move the onsets by as much."]}, "run_times": {"this_property": ["HSE06 single point with band energies (5 atoms, 54 k-points, bands at 2 k-points): 7 s on 16 vCPUs (AMD EPYC).", "r²SCAN+rVV10 single point with independent-particle optics (5 atoms, 5×5×5 k-mesh, 54 bands, k·p interpolation between the k-points): 17 s on 4 vCPUs (AMD EPYC).", "r²SCAN+rVV10 single point with independent-particle optics (5 atoms, 5×5×5 k-mesh, 1 k-point for the optics, 13 empty bands): 9 s on 4 vCPUs (AMD EPYC).", "Together these used 3.6 vCPU-minutes."]}}